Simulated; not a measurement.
{"formula": "KCaBe2(BO3)2F", "space_group": "P-31c", "property": "Seebeck coefficient against doping and temperature", "of": {"carriers": "electrons"}, "method": {"name": "Boltzmann equation at a constant relaxation time, on r²SCAN's bands with spin–orbit coupling", "program": "The DFT code and BoltzTraP2 26.3.1", "known_error": "In our only tests with gaps over 1 eV in r²SCAN, on three oxides and TiCoSb, whose gaps reach 2.2 eV, it fell short of all 14 measured coefficients, typically by a third. Our checks add no k-points between the lines that a note describes, so a value can occasionally be off by several times what they show, above all where many bands cross near an edge, as in a supercell."}, "notes": ["Each mass is that of one parabolic band with as many electrons and the same conductivity or Seebeck coefficient.", "The values without an axis are for grains of all orientations side by side.", "While one sign of carrier conducts, the coefficient depends on how the relaxation time changes with energy, and not on its length. The second set of values has scattering in proportion to the density of states, which in doped crystals missed measurements by more, nearly always falling short, and sometimes had the wrong sign.", "The highest power factor is sought among the dopings of 10¹⁷ to 10²¹ per cm³ that give the coefficient the carriers' own sign, and leave the Fermi level within 0.5 eV of the gap.", "Doping only moves the Fermi level in the static crystal's bands, which is crude at 10²¹ per cm³. Phonon drag and polarons are left out, and whether the crystal can be so doped or so heated isn't calculated.", "The remaining notes are on the crystal's structure and ground state.", "The gap in r²SCAN is typically 20 to 30% too narrow, by our tests."], "structure": {"cell": {"a": 4.709, "c": 14.563}, "sites": [["K", "2a", 0, 0, 0.25], ["Ca", "2b", 0, 0, 0], ["Be", "4f", "1/3", "2/3", 0.1332], ["B", "4f", "1/3", "2/3", 0.6055], ["O", "12i", 0.0223, 0.3984, 0.6044], ["F", "2c", "1/3", "2/3", 0.25]], "relaxed_in": "r²SCAN", "starting_structure": "a measured one from the Crystallography Open Database"}, "values": {"net_doping_per_cm3": [1e+18, 1e+19, 1e+20, 1e+21], "seebeck_coefficient_microvolt_per_K": {"300 K": [-425, -233, -79, null], "600 K": [-515, -319, -140, null], "900 K": [-568, -371, -183, null]}, "seebeck_coefficient_with_scattering_by_density_of_states_microvolt_per_K": {"300 K": [-380, -191, -52, null], "600 K": [-467, -272, -101, null], "900 K": [-518, -321, -138, null]}, "seebeck_coefficient_by_axis_microvolt_per_K": {"a": {"300 K": [-425, -232, -79, null], "600 K": [-515, -319, -140, null], "900 K": [-568, -371, null, null]}, "c": {"300 K": [-425, -233, -80, null], "600 K": [-516, -319, -140, null], "900 K": [-567, -370, null, null]}}, "conductivity_over_relaxation_time_1e18_per_ohm_m_s": {"300 K": [0.048, 0.48, 4.6, null], "600 K": [0.047, 0.46, 4.5, null], "900 K": [0.045, 0.45, null, null]}, "conductivity_over_relaxation_time_by_axis_1e18_per_ohm_m_s": {"a": {"300 K": [0.041, 0.4, 3.9, null], "600 K": [0.039, 0.39, 3.8, null], "900 K": [0.038, 0.38, null, null]}, "c": {"300 K": [0.063, 0.63, 6.1, null], "600 K": [0.061, 0.61, 6.0, null], "900 K": [0.059, 0.59, null, null]}}, "fermi_level_above_the_conduction_band_bottom_eV": {"300 K": [-0.06, 0.0, 0.13, null], "600 K": [-0.18, -0.06, 0.11, null], "900 K": [-0.32, -0.14, 0.08, null]}, "conductivity_mass_in_electron_masses": {"300 K": [0.59, 0.59, 0.61, null], "600 K": [0.6, 0.61, 0.62, null], "900 K": [0.63, 0.63, null, null]}, "seebeck_mass_in_electron_masses": {"300 K": [0.59, 0.59, 0.6, null], "600 K": [0.59, 0.59, 0.6, null], "900 K": [0.59, 0.59, 0.59, null]}, "highest_power_factor_over_relaxation_time_1e10_W_per_m_K2_s": {"300 K": 3.2, "600 K": null, "900 K": null}, "doping_at_that_power_factor_per_cm3": {"300 K": 4e+19, "600 K": null, "900 K": null}, "seebeck_coefficient_at_that_power_factor_microvolt_per_K": {"300 K": -129, "600 K": null, "900 K": null}, "gap_of_these_bands_eV": 5.88}, "ground_state": {"method": "r²SCAN", "program": "dft", "energy_above_hull_meV_per_atom": 0, "magnetic_order": "none"}, "notes_on_the_results": {"notes": ["The bands have a gap of 5.88 eV, against a gap of 5.88 eV without spin–orbit coupling.", "The sums count the calculated bands' states within 1.2 eV of the band edges, with BoltzTraP2's limit on the Fermi function's argument (fd._FD_XMAX) set to 60. For the second set, our script finds the mean squared velocity at each energy in bins of 0.005 meV, on up to eight randomly shifted k-meshes.", "BoltzTraP2 interpolated the bands from 762 k-points that symmetry leaves distinct, and misses further points near the edges by about 1 meV. The crystal's lattice planes lie up to 14.6 Å apart, so each k-point near a band edge was put on a line of 16 across the zone, at right angles to those planes. As a check, the sums were repeated with lines of half as many, and with a Fourier series that is smoother from one line to the next, each time with other random shifts. That changes the given tables of Seebeck coefficients and conductivities by 5% or less, with a coefficient's size taken as at least 86 μV/K and at most 500. Any that it changes by over 5%, or doesn't give, is null, as is an axis's coefficient wherever its conductivity is. So is any mass or power factor that rests on one, or itself changes by over 10%, or whose best doping isn't settled.", "A Seebeck coefficient is also null where the Fermi level would lie over 0.5 eV beyond the gap, which wasn't calculated."]}, "run_times": {"this_property": ["r²SCAN+SOC single point with band energies, 3 runs (26 atoms, 48 k-points): from 18 s (bands at 20 k-points) to 61 s (bands at 92 k-points) on 16 vCPUs (AMD EPYC), summing to 1.7 min.", "r²SCAN+SOC single point with band energies, 3 runs (26 atoms, 48 k-points): from 2.9 min (bands at 222 k-points) to 3.7 min (bands at 223 k-points) on 16 vCPUs (Intel Xeon), summing to 10 min.", "BoltzTraP2, band interpolation and Boltzmann transport, 3 runs (26 atoms, 20 bands): from 51 s (386 irreducible k-points) to 68 s (762 irreducible k-points) on 4 vCPUs, summing to 3.0 min.", "Together these used 3.3 vCPU-hours."]}}